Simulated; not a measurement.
{"material": "amorphous AlTaO₄ on Si₃Ge", "family": "amorphous insulators on silicon, germanium and other cubic channels", "design": {"channel": "Si3Ge", "host": "Al", "guest": "Ta", "share": 0.5, "nitrogen": 0}, "what": "one cell of amorphous AlTaO₄", "formula": "Al18Ta18O72", "method": "Quenched from the melt with the learned potential PET-MAD, which also gave the vibrations, and relaxed with its cell in r²SCAN (our DFT code). The gap with vibrations is from one snapshot, so its difference from the gap at rest is noisy. A gap is at Γ. It passes over one filled level for every 20 anions, and up to as many empty ones that are spread over fewer than ten atoms. The optical permittivity is from r²SCAN in VASP.", "check_against_measurements": {"summary": "This method failed its check, against internal photoemission from one group on 12 channels and photoemission from seven groups on silicon. Between channels, a change in the insulator's conduction edge over the channel's valence edge was 0.68 eV off (root mean square), where 0.5 was allowed and predicting no change gives 0.70. A change of insulator was 0.69 eV off for electrons, against 0.64, and 0.87 for holes, against 0.92. Without silica, both were about twice as far off as predicting no change. Against internal photoemission, the conduction edges of insulators other than silica lay 0.5 eV too low on silicon, on average, and 0.5 eV too high on germanium. Barriers for holes were 0.7 eV too high on average, and Al₂O₃'s and HfO₂'s on silicon 0.9 to 2.3 eV too high. Nine of the alloy channels weren't compared, SiGe among them. The channel's gap, which the barrier for electrons subtracts, is unchecked, as are the density, the permittivity and the bonds.", "properties": {}}, "caveats": ["By our own rule, a cell is partly crystallised if its cations' strongest Bragg peak is over half a perfect crystal's. Glassy ones have 0.15 to 0.4 of it, and some lie between.", "The hybrid's gaps of these glasses can miss those of real films by about 2 eV either way. Silica's is 9.9 eV against a measured 8.9 (Afanas'ev and Stesmans, 2000)."], "quench_ps": 13.8, "partly_crystallised": false, "density_g_cm3": 5.211, "optical_permittivity_zz": 3.258, "gap_ev": {"r2scan": 4.03, "hse06": 5.15, "dielectric_dependent_pbe0": 6.466, "dielectric_dependent_pbe0_with_vibrations": 6.315}, "cations": {"Al": {"anions_around": 4.5, "median_bond_angstrom": 1.792}, "Ta": {"anions_around": 5.5, "median_bond_angstrom": 1.933}}, "largest_force_left_ev_angstrom": 0.057, "structure_from_learned_potential": {"lattice_angstrom": [[11.606, 0.0, 0.0], [0.0, 11.606, 0.0], [0.0, 0.0, 11.606]], "sites_fractional": [["Ta", 0.4204, 0.5085, 0.3074], ["O", 0.8433, 0.5702, 0.2818], ["O", 0.5708, 0.4711, 0.9513], ["Ta", 0.4348, 0.3722, 0.8942], ["Al", 0.7857, 0.7108, 0.304], ["Ta", 0.9389, 0.5222, 0.1651], ["O", 0.0425, 0.1613, 0.1892], ["Ta", 0.2141, 0.5111, 0.0556], ["Al", 0.6873, 0.0279, 0.2081], ["O", 0.304, 0.7535, 0.6035], ["Al", 0.3653, 0.8952, 0.5204], ["O", 0.9687, 0.1211, 0.4696], ["O", 0.3388, 0.2648, 0.8241], ["Al", 0.2295, 0.982, 0.3424], ["Al", 0.1493, 0.3668, 0.6054], ["Al", 0.5092, 0.0414, 0.349], ["Ta", 0.9386, 0.6291, 0.9359], ["O", 0.0962, 0.518, 0.2241], ["Al", 0.3028, 0.2205, 0.0731], ["O", 0.9843, 0.0785, 0.7565], ["O", 0.0161, 0.2255, 0.9512], ["O", 0.2425, 0.2456, 0.5975], ["O", 0.3702, 0.1936, 0.2082], ["Ta", 0.0763, 0.0884, 0.9007], ["O", 0.5082, 0.3922, 0.2467], ["O", 0.9035, 0.7997, 0.3369], ["Al", 0.3235, 0.2312, 0.3474], ["O", 0.3343, 0.0075, 0.6192], ["O", 0.018, 0.3006, 0.6436], ["O", 0.8151, 0.647, 0.8303], ["O", 0.8254, 0.0216, 0.2664], ["O", 0.6687, 0.0865, 0.8044], ["O", 0.5975, 0.924, 0.2826], ["O", 0.4441, 0.1854, 0.4232], ["Ta", 0.5688, 0.0578, 0.9389], ["O", 0.0281, 0.9823, 0.012], ["O", 0.5668, 0.7042, 0.7751], ["O", 0.5273, 0.3879, 0.748], ["O", 0.8178, 0.5074, 0.0248], ["Al", 0.3309, 0.9758, 0.0741], ["O", 0.5811, 0.0308, 0.4902], ["O", 0.4894, 0.1648, 0.6797], ["O", 0.1414, 0.4706, 0.4925], ["O", 0.9319, 0.3642, 0.1468], ["Ta", 0.2132, 0.7772, 0.8826], ["O", 0.4252, 0.3124, 0.0468], ["O", 0.7892, 0.9652, 0.4921], ["O", 0.2163, 0.6693, 0.0078], ["O", 0.0558, 0.314, 0.3597], ["Al", 0.0609, 0.1681, 0.3452], ["O", 0.5206, 0.9163, 0.8851], ["O", 0.9946, 0.8997, 0.5404], ["Al", 0.0429, 0.2777, 0.0932], ["O", 0.7264, 0.8054, 0.6498], ["O", 0.2543, 0.9011, 0.9641], ["Ta", 0.3177, 0.1474, 0.6979], ["O", 0.1025, 0.6715, 0.5784], ["O", 0.9326, 0.6824, 0.0846], ["O", 0.0524, 0.7143, 0.8661], ["O", 0.4274, 0.5748, 0.6321], ["O", 0.6598, 0.2961, 0.0979], ["O", 0.7481, 0.3335, 0.8398], ["Al", 0.5033, 0.7674, 0.8973], ["O", 0.5561, 0.2326, 0.8955], ["O", 0.5866, 0.1376, 0.2491], ["O", 0.3135, 0.5875, 0.4204], ["O", 0.2125, 0.8862, 0.4647], ["O", 0.4202, 0.089, 0.0123], ["Ta", 0.6455, 0.2383, 0.7478], ["Ta", 0.9129, 0.9497, 0.3835], ["Ta", 0.2503, 0.5869, 0.5675], ["Ta", 0.7047, 0.3967, 0.9853], ["O", 0.4889, 0.6566, 0.2695], ["O", 0.7884, 0.1972, 0.6534], ["Al", 0.522, 0.2601, 0.1739], ["Ta", 0.5474, 0.7773, 0.178], ["O", 0.6813, 0.5584, 0.6331], ["Al", 0.1446, 0.4286, 0.3462], ["O", 0.4986, 0.8276, 0.5717], ["Al", 0.097, 0.0267, 0.1443], ["O", 0.1881, 0.3363, 0.0826], ["O", 0.3829, 0.9596, 0.3789], ["O", 0.7081, 0.7543, 0.1839], ["Al", 0.7094, 0.6778, 0.7282], ["O", 0.5181, 0.4811, 0.4469], ["O", 0.6154, 0.3019, 0.5754], ["Al", 0.5398, 0.1709, 0.5344], ["O", 0.314, 0.4784, 0.9304], ["O", 0.2301, 0.9649, 0.1898], ["O", 0.539, 0.7134, 0.0289], ["O", 0.2102, 0.1334, 0.3731], ["O", 0.3643, 0.7406, 0.8223], ["O", 0.2078, 0.0892, 0.801], ["O", 0.6698, 0.0258, 0.0564], ["Ta", 0.6632, 0.8668, 0.5186], ["O", 0.2278, 0.4736, 0.6824], ["O", 0.4373, 0.8866, 0.1297], ["O", 0.6922, 0.7448, 0.4217], ["Ta", 0.9393, 0.1649, 0.6262], ["Ta", 0.1238, 0.8292, 0.5921], ["Al", 0.4428, 0.7227, 0.6782], ["O", 0.2921, 0.3801, 0.3406], ["O", 0.2013, 0.1119, 0.033], ["O", 0.3211, 0.5308, 0.1708], ["O", 0.0611, 0.9909, 0.3096], ["O", 0.1535, 0.8632, 0.7476], ["O", 0.0448, 0.5096, 0.9941], ["Ta", 0.5575, 0.4677, 0.5995]]}, "structure_after_r2scan": {"lattice_angstrom": [[11.575, 0.125, -0.184], [0.125, 11.61, 0.199], [-0.184, 0.199, 11.613]], "sites_fractional": [["Ta", 0.4166, 0.5059, 0.3084], ["O", 0.8452, 0.5681, 0.2842], ["O", 0.5748, 0.4664, 0.9505], ["Ta", 0.4374, 0.3704, 0.8933], ["Al", 0.79, 0.7098, 0.31], ["Ta", 0.9318, 0.525, 0.1627], ["O", 0.0409, 0.1661, 0.1825], ["Ta", 0.214, 0.5067, 0.0488], ["Al", 0.6815, 0.0216, 0.2174], ["O", 0.3022, 0.7496, 0.6043], ["Al", 0.3655, 0.8994, 0.5215], ["O", 0.9643, 0.1244, 0.4637], ["O", 0.3416, 0.267, 0.8206], ["Al", 0.2277, 0.9862, 0.3419], ["Al", 0.1469, 0.3668, 0.6016], ["Al", 0.5078, 0.0473, 0.357], ["Ta", 0.9432, 0.6382, 0.9326], ["O", 0.0947, 0.5142, 0.2124], ["Al", 0.3059, 0.2176, 0.0699], ["O", 0.9933, 0.0758, 0.7498], ["O", 0.0196, 0.2269, 0.9403], ["O", 0.2421, 0.2452, 0.5952], ["O", 0.3689, 0.1928, 0.2099], ["Ta", 0.0798, 0.0882, 0.8989], ["O", 0.5057, 0.3896, 0.2518], ["O", 0.9076, 0.7987, 0.339], ["Al", 0.3212, 0.2311, 0.3454], ["O", 0.3358, 0.0077, 0.6212], ["O", 0.0164, 0.301, 0.6374], ["O", 0.8214, 0.6464, 0.8217], ["O", 0.8252, 0.0235, 0.2623], ["O", 0.6747, 0.083, 0.8178], ["O", 0.5988, 0.9224, 0.3057], ["O", 0.4442, 0.1888, 0.4267], ["Ta", 0.5654, 0.0536, 0.9432], ["O", 0.0279, 0.9853, 0.0124], ["O", 0.5692, 0.7037, 0.7767], ["O", 0.5319, 0.3849, 0.7512], ["O", 0.8091, 0.5249, 0.0269], ["Al", 0.3267, 0.9789, 0.0776], ["O", 0.5812, 0.0328, 0.4995], ["O", 0.4919, 0.1622, 0.6865], ["O", 0.1385, 0.4721, 0.4864], ["O", 0.9245, 0.3671, 0.1252], ["Ta", 0.2167, 0.781, 0.8829], ["O", 0.4275, 0.31, 0.0475], ["O", 0.7874, 0.9589, 0.4827], ["O", 0.2157, 0.6661, 0.0032], ["O", 0.0488, 0.3185, 0.3509], ["Al", 0.0548, 0.1723, 0.34], ["O", 0.5168, 0.9161, 0.8842], ["O", 0.997, 0.9048, 0.5401], ["Al", 0.04, 0.2814, 0.0814], ["O", 0.7234, 0.8068, 0.6453], ["O", 0.2579, 0.9004, 0.9663], ["Ta", 0.3203, 0.1459, 0.6997], ["O", 0.1024, 0.6727, 0.5756], ["O", 0.9392, 0.6806, 0.0867], ["O", 0.0487, 0.7357, 0.8697], ["O", 0.4273, 0.5717, 0.6339], ["O", 0.6626, 0.3001, 0.1084], ["O", 0.7513, 0.3269, 0.8539], ["Al", 0.5053, 0.7666, 0.8958], ["O", 0.5564, 0.2277, 0.901], ["O", 0.5848, 0.1354, 0.2528], ["O", 0.3103, 0.588, 0.4169], ["O", 0.2133, 0.8897, 0.4643], ["O", 0.4171, 0.0895, 0.0129], ["Ta", 0.6514, 0.2351, 0.7581], ["Ta", 0.9139, 0.9489, 0.3822], ["Ta", 0.2493, 0.5852, 0.5639], ["Ta", 0.7127, 0.3977, 0.9946], ["O", 0.4886, 0.6516, 0.2688], ["O", 0.791, 0.1955, 0.6606], ["Al", 0.5242, 0.2625, 0.1767], ["Ta", 0.547, 0.7742, 0.1803], ["O", 0.6812, 0.5581, 0.6344], ["Al", 0.1408, 0.4291, 0.342], ["O", 0.4967, 0.8216, 0.5665], ["Al", 0.0931, 0.0282, 0.1461], ["O", 0.1873, 0.3337, 0.0746], ["O", 0.3816, 0.9679, 0.3818], ["O", 0.7087, 0.7619, 0.1894], ["Al", 0.7092, 0.6779, 0.7232], ["O", 0.5129, 0.477, 0.4508], ["O", 0.6158, 0.2999, 0.5828], ["Al", 0.5401, 0.1716, 0.5421], ["O", 0.3136, 0.4764, 0.9267], ["O", 0.228, 0.9615, 0.1923], ["O", 0.5353, 0.7141, 0.0331], ["O", 0.2065, 0.1369, 0.3701], ["O", 0.3661, 0.7392, 0.8225], ["O", 0.2151, 0.0897, 0.8056], ["O", 0.6613, 0.0138, 0.0667], ["Ta", 0.6597, 0.8643, 0.5077], ["O", 0.2271, 0.4694, 0.6786], ["O", 0.44, 0.8922, 0.1388], ["O", 0.697, 0.7352, 0.4246], ["Ta", 0.9397, 0.166, 0.621], ["Ta", 0.1281, 0.8292, 0.5909], ["Al", 0.4427, 0.7187, 0.6777], ["O", 0.2886, 0.3799, 0.3399], ["O", 0.2039, 0.1089, 0.0344], ["O", 0.3203, 0.5272, 0.1661], ["O", 0.0597, 0.9943, 0.3076], ["O", 0.1607, 0.8669, 0.7436], ["O", 0.0442, 0.511, 0.9761], ["Ta", 0.5595, 0.4661, 0.6028]]}, "run_times": ["r²SCAN and HSE06 on the channel's crystal in our DFT code (8 atoms): 120 s on 16 vCPUs (Intel Xeon).", "melt, quench and vibrations of the glass with PET-MAD, 6 runs (108 atoms): 1,697 to 1,790 s each on 4 vCPUs (AMD EPYC).", "r²SCAN relaxation of the glass in our DFT code, 6 runs (108 atoms): 125 to 575 s each on 16 vCPUs (AMD EPYC).", "levels of the glass in our DFT code, once with HSE06 and twice with dielectric-dependent PBE0, 6 runs (108 atoms): 189 to 618 s each on 16 vCPUs (AMD EPYC, Intel Xeon).", "melt and quench of the insulator on the channel with PET-MAD, 10 runs (224 atoms): 585 to 1,493 s each on 16 vCPUs (AMD EPYC, Intel Xeon).", "r²SCAN relaxation of the stack in our DFT code, 10 runs (224 atoms): 137 to 321 s each on 16 vCPUs (AMD EPYC, Intel Xeon)."]}